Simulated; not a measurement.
{"formula": "Ga1.25Sc0.75O3", "space_group": "C2/m", "property": "random alloy", "of": {"alloy": "(Ga1-xScx)2O3", "x": 0.375}, "method": {"name": "r²SCAN on a special quasirandom cell of 120 atoms, at 0 K and without the entropy of mixing; the gap is HSE06's without spin–orbit coupling, self-consistent on one k-point, plus what a dense mesh adds in the end members, and with degenerate band edges averaged", "program": "The DFT code, and icet 4.0 for the arrangement", "known_error": "In our tests on crystals other than halides to which it gave 4 to 6 eV, HSE06 missed 14 measured band gaps by 0.4 eV on average, nearly always too narrow, and 28 edges of absorption by as much, either way."}, "notes": ["The distances are means over each shared site's 4 or 6 nearest atoms.", "Sc is spread evenly over 2 kinds of site, though real atoms may prefer one.", "The formation energy is relative to hcp Sc (ferromagnetic in r²SCAN, unlike the real metal; the moments lower that metal by about 40 meV per Sc atom), α-Ga and O₂ molecules.", "Coordinates of k are in the reciprocal axes of the conventional cell."], "values": {"band_gap_eV": 4.83, "band_gap_with_spin_orbit_eV": 4.83, "gap_type": "indirect", "valence_top_at": "zone-boundary point k = (1, 0, −0.5)", "conduction_bottom_at": "Γ", "least_direct_gap_eV": 5.04, "bowing_at_this_x_eV": null, "end_members_gaps_in_this_structure_eV": {"Ga2O3": 4.18}, "mixing_energy_meV_per_atom": 50.1, "interaction_parameter_eV_per_shared_site": 0.534, "formation_energy_eV_per_atom": -2.67, "density_g_per_cm3": 5.07, "volume_Å3_per_atom": 11.05, "volume_above_vegards_law_percent": -0.3, "mean_nearest_neighbour_distances_Å": {"Ga–O": 1.96, "Sc–O": 2.07}}, "structure": {"cell": {"a": 11.854, "b": 3.108, "c": 6.241, "beta": 105.98}, "sites": [[{"Ga": 0.625, "Sc": 0.375}, "4i", 0.1145, 0, 0.3126], [{"Ga": 0.625, "Sc": 0.375}, "4i", 0.3476, 0, 0.1785], ["O", "4i", 0.1834, 0, 0.6271], ["O", "4i", 0.1663, 0, 0.0452], ["O", "4i", 0.4812, 0, 0.7295]], "relaxed_in": "r²SCAN", "starting_structure": "one between the relaxed Ga2O3 and Sc2O3, both begun in the structure of Ga2O3, which is a measured one from the Crystallography Open Database"}, "ground_state": {"method": "r²SCAN", "program": "dft", "energy_above_hull_meV_per_atom": 81}, "notes_on_the_results": {"notes": ["The bowing has no value, since the end members' structures differ too much. Taken as they stand, the gaps would give −0.39 eV.", "That figure is of the gap from zone-boundary point k = (1, 0, −0.5) to Γ, which is 4.20 eV in Ga2O3 and 5.64 in Sc2O3.", "In the form that it relaxes to, Sc2O3 has a gap of 5.54 eV.", "Sc2O3 keeps this space group, but differs much from Ga2O3 in its atoms' places or its cell's shape, and the mixing energy and Vegard's law are taken from that form.", "Among measured and predicted phases the hull is of ScGaO3 (P6_3cm) and Ga2O3 (C2/m), and lies 31 meV per atom below those end members.", "The structure is the supercell's average, in Ga2O3's symmetry, and the atoms lie up to 0.31 Å from its sites. A learned potential took the relaxation's first steps, and DFT finished it."]}, "run_times": {"this_property": ["r²SCAN single point, 3 runs (10 atoms): from 6 s (96 k-points) to 21 s (96 k-points, spin-polarised) on 4 vCPUs, summing to 39 s.", "r²SCAN relaxation (10 atoms, 96 k-points, 6 steps): 25 s on 4 vCPUs (Intel Xeon).", "r²SCAN single point with band energies, 3 runs (10 atoms, 96 k-points): from 13 s (bands at 34 k-points) to 35 s (bands at 179 k-points) on 4 vCPUs (Intel Xeon), summing to 63 s.", "The learned potential PET-MAD, first guess at the structure, which DFT may not use (10 atoms): 17 s on 4 vCPUs (AMD EPYC).", "r²SCAN single point, 4 runs (10 atoms): from 7 s (96 k-points) to 12 s (392 k-points) on 4 vCPUs (Intel Xeon), summing to 42 s.", "r²SCAN relaxation, 3 runs (10 atoms): from 5 s (60 k-points, 2 steps) to 10 s (36 k-points, 11 steps) on 4 vCPUs (Intel Xeon), summing to 23 s.", "r²SCAN relaxation (120 atoms, 2×2×2 k-mesh, 7 steps): 2.2 min on 16 vCPUs (Intel Xeon).", "r²SCAN single point with band energies, 5 runs (10 atoms): from 5 s (12 k-points, bands at 8 k-points) to 14 s (96 k-points, bands at 158 k-points) on 4 vCPUs (Intel Xeon), summing to 40 s.", "r²SCAN single point with band energies (120 atoms, 1 k-point, bands at 9 k-points): 36 s on 16 vCPUs (AMD EPYC).", "The learned potential PET-MAD, relaxations of the shaken end members, with the choice of their supercell (120 atoms): 40 s on 4 vCPUs (Intel Xeon).", "HSE06 single point with band energies, 4 runs (10 atoms, bands at 8 k-points): from 10 s (60 k-points) to 16 s (72 k-points) on 16 vCPUs, summing to 46 s.", "icet and the learned potential PET-MAD, search for a special quasirandom structure, and its relaxation to start DFT from (120 atoms): 70 s on 4 vCPUs (Intel Xeon).", "r²SCAN+SOC single point with band energies, 2 runs (10 atoms, 12 k-points, bands at 8 k-points): 10 to 11 s each on 4 vCPUs (Intel Xeon).", "HSE06 single point with unfolded bands (120 atoms, 1 k-point, bands at 7 k-points): 43 min on 16 vCPUs (Intel Xeon).", "Together these used 13 vCPU-hours.", "Its runs, timed or not, include those on its pure end members."]}}